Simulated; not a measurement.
{"formula": "MnZnB", "space_group": "Cmcm", "property": "orbital make-up of the electronic states", "method": {"name": "r²SCAN, with Löwdin's projections of the states", "program": "our DFT code", "known_error": "In our tests on 61 crystals, our DFT code and VASP agreed within 0.05 eV on a centre and 1 point on a share nine times in ten, but another choice of orbitals often changes a share by 10 to 60% of itself, and typically moves a centre by 0.1 eV, or by 0.3 for an early metal's d and 0.7 for a metal's p."}, "notes": ["Our DFT code projects the states on free atoms' orbitals, made orthogonal by Löwdin's method, and our own script averages over energy, so counts and shares are approximate.", "A shell's centre is the mean energy of the middle 80% of its filled states, over all its element's atoms, and its marks are the means around their 10% and 90% points. Its count includes its share of the bonds, so a formally empty shell has one too.", "In our tests against measurement (in arXiv:1505.05245 and arXiv:2007.11150), r²SCAN put the d states of Zn and Cd 1.6 to 3.2 eV too high.", "Energies are from the Fermi level, and states are counted down to −12 eV, or −17 for Zn 3d and B 2p. A shell may have gaps between its marks, so its centre is a mean and needn't be a level. Weight in a distant band can pull a mark far out, and the centre too.", "Densities of states are of both spins, and are converged to about 5%, except beside narrow peaks and in dips. Those at the Fermi level are averaged over about 0.1 eV, so beside a steep edge they take in its tail.", "The rest of the states lies in shells that aren't named, such as most elements' outer s, or in no orbital, as between the atoms. Most metals' empty p shells aren't projected on, so their neighbours' counts and shares take in part of that weight.", "The remaining notes are on the crystal's structure and ground state.", "r²SCAN can give a metal moments that are too large, or that the real one lacks, and can choose the wrong order."], "structure": {"cell": {"a": 3.038, "b": 13.952, "c": 2.994}, "sites": [["Mn", "4c", 0, 0.0818, 0.25], ["Zn", "4c", 0, 0.3022, 0.25], ["B", "4c", 0, 0.4663, 0.25]], "relaxed_in": "r²SCAN", "starting_structure": "a calculated one from the Alexandria database"}, "values": {"filled_shells": {"Mn 3d": {"electrons_per_atom": 5.8, "centre_eV": -2.78, "lower_mark_eV": -5.6, "upper_mark_eV": -0.8}, "Zn 3d": {"electrons_per_atom": 9.9, "centre_eV": -7.96, "lower_mark_eV": -8.5, "upper_mark_eV": -7.3}, "B 2p": {"electrons_per_atom": 2.9, "centre_eV": -5.18, "lower_mark_eV": -9.7, "upper_mark_eV": -1.5}}, "states_at_the_fermi_level_per_eV_per_atom": 0.35, "mean_states_per_eV_per_atom_in_ranges_from_the_fermi_level": {"−1.5 to 0 eV": 0.44, "−0.3 to 0 eV": 0.38, "0 to 0.3 eV": 0.33, "0 to 1.5 eV": 0.34}, "shares_at_the_fermi_level_percent": {"Mn 3d": 60, "B 2p": 13, "Zn 3d": 1, "the rest": 26}, "states_at_the_fermi_level_per_eV_per_atom_of_its_element": {"Mn 3d": 0.63, "Zn 3d": 0.012, "B 2p": 0.14}}, "ground_state": {"method": "r²SCAN", "program": "our DFT code", "energy_above_hull_meV_per_atom": 93, "magnetic_order": "antiferromagnetic"}, "notes_on_the_results": {"notes": ["Within 1.5 eV of the Fermi level the density of states, per eV and atom and averaged over about 0.1 eV, is highest (0.65) at −1.35 eV. Within 1.5 eV of the Fermi level it is lowest (0.22) at +1.30 eV."]}, "run_times": {"this_property": ["Our DFT code, r²SCAN single point with density of states (12 atoms, 360 k-points, 2,420-point k-mesh for the density of states, spin-polarised): 1.9 min on 16 vCPUs (Intel Xeon)."]}}